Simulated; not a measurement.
{"formula": "Sr3Sn2O7", "space_group": "Cmcm", "property": "refractive index and optical absorption", "method": {"name": "r²SCAN by independent particles, moved to HSE06's gap, without excitons, local fields, phonons or spin–orbit coupling", "program": "dft", "known_error": "In our tests on 54 crystals with direct gaps over 1.2 eV, it missed the refractive index measured below the gap by 3% on average, while Abbe numbers were about a quarter too high, and absorption near the edge was often only half the measured."}, "notes": ["The remaining notes are on the crystal's structure and ground state.", "The gap in r²SCAN is typically 20 to 30% too narrow, by our tests."], "structure": {"cell": {"a": 20.539, "b": 5.798, "c": 5.722}, "sites": [["Sr", "4c", 0, 0.2468, 0.25], ["Sr", "8g", 0.1868, 0.2388, 0.25], ["Sn", "8g", 0.0985, 0.7489, 0.25], ["O", "4c", 0, 0.6832, 0.25], ["O", "8e", 0.0842, 0, 0], ["O", "8e", 0.3897, 0, 0], ["O", "8g", 0.197, 0.8038, 0.25]], "relaxed_in": "r²SCAN", "starting_structure": "a calculated one from the Materials Project"}, "values": {"refractive_index_at_long_wavelengths": 1.88, "electronic_permittivity": 3.53, "refractive_index_at_589_nm": 1.91, "refractive_index_at_589_nm_by_polarisation": {"along a": 1.92, "along b": 1.92, "along c": 1.9}, "birefringence_at_long_wavelengths": 0.022, "birefringence_at_589_nm": 0.023, "abbe_number": 38, "onset_of_direct_absorption_at_1_per_μm_eV": 4.45, "onset_above_band_gap_eV": 0.35, "onset_of_direct_absorption_at_10_per_μm_eV": 5.08, "direct_absorption_at_589_nm_per_μm": 0, "efficiency_of_an_ideal_solar_cell_0.5_μm_thick_by_direct_absorption_percent": 0.0}, "ground_state": {"method": "r²SCAN", "program": "dft", "energy_above_hull_meV_per_atom": 1, "magnetic_order": "none"}, "notes_on_the_results": {"notes": ["Every transition is moved up by 0.96 eV, which makes the least direct gap 4.22 eV, as in HSE06. The band gap in HSE06 is 4.09 eV, and without phonons nothing is absorbed between the two.", "The transition across r²SCAN's least direct gap, at Γ, is weak: its Kane energy 2|p|²/m is 0.03 eV, as a mean over polarisations (0.00 along a, 0.00 along b and 0.09 along c). That is summed over the 2 transitions within about 0.03 eV of the lowest. The first transition at that point whose mean Kane energy is 1 eV or more lies 0.24 eV higher.", "Some polarisation reaches 1 per μm at 4.37 eV, and at 4.51 eV all of them do, a spread of 0.15 eV. By axis, it is first reached at 4.51 eV along a, 4.46 eV along b and 4.37 eV along c.", "Up to 11 eV, the mean ε₂, smoothed, has a peak of 4.4 at 9.2 eV.", "The onsets share the error of HSE06's gap. In our tests on crystals other than halides to which it gave 4 to 6 eV, HSE06 missed 14 measured band gaps by 0.4 eV on average, nearly always too narrow, and 28 edges of absorption by as much, either way."]}, "run_times": {"this_property": ["HSE06 single point with band energies (24 atoms, 20 k-points, bands at 2 k-points): 68 s on 16 vCPUs (AMD EPYC).", "r²SCAN single point with independent-particle optics, 2 runs (24 atoms, 75 k-points): 73 s (1 k-point for the optics, 68 empty bands) and 12 min (103 empty bands) on 4 vCPUs.", "Together these used 71 vCPU-minutes."]}}